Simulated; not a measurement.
{"formula": "BiIn2GaS6", "space_group": "P2_1/m", "property": "doping limits", "method": {"name": "r²SCAN+rVV10 supercells of the charged native defects, at one k-point, corrected for their size, and set against HSE06's band edges", "program": "VASP 6.6.1, with our DFT code for the band edges and the permittivity, and pydefect 0.10.1 for the correction", "known_error": "Where two crystals' limits differed by 0.75 eV or more, the one with the lower value had reached the higher measured carrier density in 26 of 26 p-type pairs, mostly against three oxides, and 36 of 47 n-type ones, and in wide gaps the limits can be too hopeful by 0.7 eV or more."}, "notes": ["A limit is the Fermi level at which the first of these native defects costs nothing, and says nothing of whether a dopant dissolves or is shallow.", "The remaining notes are on the crystal's structure and ground state.", "Without spin–orbit coupling, the gap in r²SCAN+rVV10 of a compound of Pb, Bi or Po can be far wider than the real one, as it is in PbTe and Bi₂Te₃.", "With spin–orbit coupling a gap in r²SCAN+rVV10 is usually too narrow, so it needn't be nearer the real one than the gap without."], "structure": {"cell": {"a": 11.186, "b": 3.8, "c": 12.283, "beta": 116.81}, "sites": [["Bi", "2e", 0.0936, 0.25, 0.388], ["In", "2e", 0.2401, 0.25, 0.7764], ["In", "2e", 0.4498, 0.25, 0.3563], ["Ga", "2e", 0.6666, 0.25, 0.9058], ["S", "2e", 0.0109, 0.25, 0.7803], ["S", "2e", 0.2381, 0.25, 0.1309], ["S", "2e", 0.4584, 0.25, 0.7336], ["S", "2e", 0.6418, 0.25, 0.0769], ["S", "2e", 0.656, 0.25, 0.5688], ["S", "2e", 0.8593, 0.25, 0.396]], "relaxed_in": "r²SCAN+rVV10", "starting_structure": "a calculated one from the Materials Project"}, "values": {"host_band_gap_eV": 2.72, "p_type_limit_above_valence_band_eV": 0.81, "n_type_limit_below_conduction_band_eV": 0.32, "growth_for_these_limits": "the best for each doping"}, "ground_state": {"method": "r²SCAN+rVV10", "program": "our DFT code", "energy_above_hull_meV_per_atom": 0, "magnetic_order": "none"}, "notes_on_the_results": {"notes": ["The limits are from vacancies of Bi, In, Ga and S; interstitial Bi, In, Ga and S; the antisites S on Ga, S on Bi, S on In, Ga on S, Bi on Ga, Bi on In, In on S, Ga on Bi, Ga on In, Bi on S, In on Ga and In on Bi. Of the sites of S, only three were calculated. Net charges are in brackets, with any spin. With its electrons paired, each is taken at its usual charges, or, if it has none, at growing charges of both signs, up to one that is too great for it, and beyond 4 only as far as its ions' full charges lead. Unpaired electrons are tried where one of those states has a level for them. A listed state needn't be the defect's stable one anywhere in the gap, and at a high charge may include carriers that the host traps beside it. The supercell has 60 atoms, and its images lie 11.2 Å apart. There, at one mean-value k-point, away from Γ, VASP relaxed 139 defect structures with PBEsol, and then, with r²SCAN+rVV10, each defect's best at each charge that it held. A relaxation stops, often at its first step in the second functional, once it is predicted to gain under 4 meV more in the first or 8 meV in the second, and that gain is counted. One that runs out of steps may have up to 50 meV left. The size correction (after Kumagai and Oba) uses a static permittivity of 13 to 25 by axis.", "Aligned by the mean electrostatic potential, HSE06's valence-band top lies 0.33 eV below r²SCAN+rVV10's, and its conduction-band bottom 0.17 eV above r²SCAN+rVV10's, whose gap is 2.22 eV with the supercell's settings. These values leave out spin–orbit coupling, which narrows the ground state's gap by 0.31 eV. The chemical potentials are bounded by the crystal's competing phases, calculated in our DFT code with r²SCAN+rVV10 at 0 K. Any lower form of its own formula is ignored.", "p-type limit: 0.81 eV, counted from the valence-band top into the gap. With the Fermi level there, interstitial Bi (3+) costs nothing. This is in the growth that favours p-type doping most, with chemical potentials, counted from the elements at 0 K, of −1.22 eV for Bi, −1.93 eV for In, −2.08 eV for Ga and 0.00 eV for S, in equilibrium with elemental S, solid InGaS₃ from the Materials Project and solid In₂S₃ from the Materials Project.", "In that growth, with the Fermi level at the valence-band top, the formation energies, in the order in which the donors would pin it, are −2.43 eV for interstitial Bi (3+), −2.05 eV for interstitial In (3+), −1.13 eV for interstitial Bi (2+, spin 1/2), −1.42 eV for interstitial Ga (3+), −2.23 eV for In on S (5+), −0.86 eV for interstitial In (2+, spin 1/2), −2.01 eV for Ga on S (5+), −0.79 eV for the S vacancy (2+), −1.10 eV for In on S (4+, spin 1/2), −0.67 eV for In on S (3+), −0.66 eV for Ga on S (4+, spin 1/2), −0.25 eV for interstitial Ga (2+, spin 1/2), −0.06 eV for Bi on In (+, spin 1/2), −0.01 eV for S on Bi (+), 0.09 eV for Bi on Ga (2+), 0.19 eV for Ga on S (3+), 0.36 eV for S on Ga (3+), 0.28 eV for Bi on In (2+), 0.34 eV for S on Ga (2+, spin 1/2), 0.23 eV for interstitial In (+), 0.32 eV for Bi on Ga (+, spin 1/2), 0.41 eV for S on In (+), 0.96 eV for In on S (2+, spin 1/2), 0.66 eV for interstitial Ga (+), 0.83 eV for the S vacancy (+, spin 1/2), 1.71 eV for Ga on S (2+, spin 1/2), 0.95 eV for S on Ga (+), 2.24 eV for In on S (+) and 3.24 eV for Ga on S (+). Where a defect costs more at a greater charge, by these energies it never takes that charge with the Fermi level in the gap. Interstitial Bi (3+) has 5 S at 2.71 to 3.00 Å.", "n-type limit: 0.32 eV, counted from the conduction-band bottom into the gap. With the Fermi level there, the In vacancy (3−) and the Bi vacancy (3−) cost nothing. This is in the growth that favours n-type doping most, with chemical potentials, counted from the elements at 0 K, of −0.01 eV for Bi, −0.76 eV for In, −0.94 eV for Ga and −0.78 eV for S, in equilibrium with solid BiInS₃ (structure by analogy), solid In₂S₃ from the Materials Project and solid BiGa₂S₄ from the Materials Project. The limit depends on how stable solid BiInS₃ really is, for which only a predicted structure was used.", "In that growth, with the Fermi level at the conduction-band bottom, the formation energies, in the order in which the acceptors would pin it, are −0.97 eV for the In vacancy (3−), −0.96 eV for the Bi vacancy (3−), −0.43 eV for In on Bi (2−), −0.14 eV for Bi on S (−), −0.32 eV for the Ga vacancy (3−), −0.29 eV for the S vacancy (3−, spin 1/2), −0.06 eV for Ga on Bi (2−), 0.03 eV for In on Bi (−, spin 1/2), 0.09 eV for the S vacancy (2−), 0.59 eV for the In vacancy (2−, spin 1/2), 0.64 eV for the Bi vacancy (2−, spin 1/2), 1.23 eV for In on S (3−), 0.43 eV for Ga on Bi (−, spin 1/2), 0.88 eV for Ga on In (2−), 0.44 eV for Ga on In (−, spin 1/2), 1.41 eV for Ga on S (3−), 0.99 eV for the Ga vacancy (2−, spin 1/2), 1.28 eV for interstitial S (2−), 0.74 eV for the S vacancy (−, spin 1/2), 1.50 eV for In on S (2−, spin 1/2), 1.88 eV for Ga on S (2−, spin 1/2), 1.76 eV for In on S (−), 1.81 eV for interstitial S (−, spin 1/2) and 2.23 eV for Ga on S (−). Where a defect costs more at a greater charge, by these energies it never takes that charge with the Fermi level in the gap. Around the In vacancy (3−), its 6 nearest S (at first 2.54 to 2.72 Å away) move by up to 0.1 Å outwards and 0.2 Å inwards.", "HSE06 often falls short in a gap this wide. DD-RSH-CAM, a hybrid whose exact exchange follows the crystal's screening in r²SCAN, puts the band edges 3.0 eV apart, by our DFT code and without spin–orbit coupling. With its edges in place of HSE06's, the same defects would give a p-type limit of 0.89 eV and an n-type limit of 0.53 eV. In our tests on four oxides and nitrides, published n-type limits lay within about 0.2 eV of DD-RSH-CAM's, and three p-type ones between the two hybrids'.", "Interstitial Bi (5+), interstitial Bi (4+), S on In (3+) and S on In (2+) are left out, since each doesn't hold that charge here, and takes electrons from the valence band or from distant atoms. Interstitial S (3−), In on Ga (2−) and In on Ga (−) are left out, since each doesn't hold that charge here, and gives electrons to the conduction band or to distant atoms. Whether a defect holds a charge was tested only in PBEsol or r²SCAN, so a state that is left out might be held with the Fermi level between r²SCAN's band edge and HSE06's. A hole or an electron in a wide orbital that is made of a band's own states is taken to move with that band's edge from r²SCAN to HSE06. The formation energies above include that change, which is 0.67 eV for Bi on In (2+) and 0.33 eV for Ga on In (2−)."]}, "run_times": {"this_property": ["Our DFT code, r²SCAN single point, 2 runs (20 atoms): 8 s (24 k-points) and 22 s (84 k-points) on 4 vCPUs (AMD EPYC 9R45).", "Our DFT code, r²SCAN single point with band energies, 5 runs (20 atoms): from 17 s (24 k-points, bands at 45 k-points) to 27 s (24 k-points, bands at 57 k-points) on 4 vCPUs, summing to 1.8 min.", "Our DFT code, HSE06 single point with band energies (20 atoms, 20 k-points, bands at 5 k-points): 2.4 min on 32 vCPUs (AMD EPYC).", "Our DFT code, r²SCAN DFPT Γ-point phonons, permittivity and Born charges with their ground state (20 atoms, 40 k-points, further k-points of its own for the field's response): 2.2 min on 16 vCPUs (Intel Xeon).", "pydefect, finite-size charge corrections, 193 runs: 1 to 4 s each on 4 vCPUs, summing to 7.4 min.", "Our DFT code, r²SCAN DFPT permittivity and Born charges with their ground state (20 atoms, 40 k-points, further k-points of its own for the field's response): 4.7 min on 4 vCPUs (Intel Xeon 6975P-C).", "Our DFT code, RPA@r²SCAN dielectric matrix at one q-point with its ground state (20 atoms, 2 k-points, 1,944 empty bands, 150 eV screening cutoff): 98 s on 16 vCPUs (Intel Xeon).", "Our DFT code, DD-RSH-CAM single point (20 atoms, 20 k-points): 51 s on 32 vCPUs (AMD EPYC).", "Our DFT code, DD-RSH-CAM's screened stand-in single point with band energies (20 atoms, 20 k-points, bands at 5 k-points): 3.0 min on 32 vCPUs (AMD EPYC).", "Its runs, timed or not, include those on the perfect crystal, and any on an element, but not those behind its hull of competing phases."]}}